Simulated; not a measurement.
{"material": "amorphous Sb₁₉Ge₁₆S₄₃Te₂₂", "nominal_atomic_percent": {"Ge": 16.0, "S": 43.0, "Sb": 19.0, "Te": 22.0}, "how_its_cells_were_made": "A learned potential (a NEP) cooled 6 melts of about 100 atoms (starting temperature 1200 K) at 0.7 K/ps, under 0.3 GPa, and another, PET-MAD, annealed them. VASP, in r²SCAN+rVV10 without spin, then relaxed each glass's atoms and volume at 0 K. The melts were cooled under a load, which was chosen to bring six trial glasses near their measured densities. So fast a quench leaves more disorder than a real glass has, and the composition may really crystallise or unmix.", "cell": "Number 5 of 6. One cell's values scatter about the glass's.", "atoms_in_the_cell": {"Ge": 16, "S": 42, "Sb": 18, "Te": 22}, "structure": {"method": "A learned potential's quench, last relaxed in r²SCAN+rVV10 by our DFT code.", "cubic_cell_side_angstrom": 14.656, "positions_angstrom": {"Ge": [[1.52, 6.57, 14.1], [7.38, 5.23, 12.2], [9.86, 7.64, 12.89], [8.36, 7.93, 5.24], [11.1, 10.26, 8.2], [10.87, 10.34, 10.63], [9.05, 2.79, 5.29], [6.81, 2.46, 11.48], [3.68, 1.26, 10.67], [6.54, 14.11, 9.95], [7.24, 11.32, 10.67], [1.44, 6.2, 3.46], [10.22, 0.72, 0.6], [3.57, 12.87, 1.57], [12.55, 7.69, 0.22], [7.59, 2.39, 2.5]], "S": [[2.88, 3.2, 9.92], [2.95, 14.39, 0.07], [11.74, 12.24, 7.54], [7.65, 9.48, 3.75], [7.32, 1.56, 4.59], [2.05, 5.56, 1.34], [3.19, 7.97, 13.61], [7.27, 12.42, 8.7], [8.03, 0.74, 1.04], [10.75, 1.43, 5.8], [12.63, 11.51, 11.29], [14.54, 2.27, 1.16], [1.74, 11.89, 2.49], [4.48, 9.74, 7.35], [12.48, 8.55, 7.89], [1.07, 8.24, 4.2], [6.32, 13.02, 11.87], [4.38, 11.06, 0.45], [0.07, 4.6, 4.12], [8.02, 1.11, 10.21], [14.42, 7.86, 13.64], [12.5, 4.49, 6.96], [3.32, 5.66, 4.54], [13.33, 0.18, 12.23], [5.94, 6.27, 13.48], [4.78, 0.36, 8.93], [5.0, 1.57, 12.45], [11.49, 14.65, 2.31], [5.9, 9.59, 10.95], [10.71, 14.34, 9.87], [5.23, 7.6, 1.84], [13.05, 7.13, 2.29], [8.89, 6.47, 11.23], [11.03, 6.21, 14.18], [1.36, 4.94, 12.6], [10.19, 13.94, 13.56], [8.12, 3.29, 13.06], [6.36, 4.36, 10.36], [2.04, 14.51, 11.25], [11.22, 2.62, 0.16], [9.19, 11.31, 11.71], [11.46, 8.35, 11.47]], "Sb": [[13.2, 13.11, 4.48], [8.26, 11.57, 4.91], [10.62, 6.86, 7.83], [4.63, 7.7, 4.22], [3.2, 12.86, 12.82], [1.31, 2.68, 3.12], [12.88, 13.27, 9.59], [11.01, 0.98, 11.96], [14.02, 9.39, 2.7], [3.24, 11.57, 8.64], [14.58, 2.13, 11.42], [11.2, 2.59, 7.96], [5.66, 8.24, 8.86], [14.28, 4.43, 8.62], [12.46, 2.33, 2.47], [6.8, 5.85, 1.19], [3.64, 4.88, 11.65], [2.25, 9.75, 0.55]], "Te": [[6.53, 6.12, 5.58], [14.57, 1.61, 8.56], [2.36, 13.19, 6.49], [12.03, 10.21, 0.03], [0.38, 11.41, 5.73], [0.79, 10.31, 8.88], [12.59, 4.18, 10.88], [5.36, 3.5, 1.78], [5.56, 12.25, 5.21], [1.96, 9.27, 11.2], [5.16, 14.07, 3.17], [14.38, 13.13, 1.88], [10.68, 6.81, 5.03], [9.94, 9.79, 1.76], [8.7, 9.4, 7.44], [8.16, 8.92, 14.35], [9.42, 4.17, 3.1], [8.66, 3.98, 7.54], [3.16, 6.95, 9.64], [11.95, 10.38, 4.32], [0.84, 11.27, 13.19], [14.33, 1.28, 4.93]]}}, "density": {"method": "The volume that VASP's r²SCAN+rVV10 gave after the learned potential's quench.", "known_error": "It was about 4% under the measured density in 32 chalcogenide glasses and films.", "g_per_cm3": 3.96}, "thermal_conductivity": {"method": "Calculated by the harmonic theory of Allen and Feldman, in r²SCAN+rVV10 without spin, by our plane-wave PAW DFT code. That relaxed the cell's atoms again at its volume, to 0.003 eV/Å, and found its force constants by perturbation theory, at 300 eV and Γ. They were interpolated to 4×4×4 wavevectors, with the long-ranged forces of the Born charges. A mode's diffusivity sums its couplings to the others by the heat flux, and we gave that sum's delta function a Gaussian's standard deviation of 0.46 meV, which is four spacings of the lower half of the modes. The modes have Bose–Einstein statistics, and the structure is frozen at every temperature. Anharmonicity, the long free paths of sound waves, any electrons' heat and a film's interfaces are left out.", "known_error": "It usually reads low, and it failed its check on changes. For about 35 chalcogenide glasses and films at room temperature, it gave a median of about 0.75 of the measured value, and 0.6 to 1.15 for eight in ten. Most bulk selenides read about 0.7, as did Ge₂Sb₂Te₅, the best-measured film, while one laboratory's films and two Te-rich glasses mostly read high. It followed the changes among bulk Ge–Ga–Se glasses, but among like tellurides it did worse than assuming none. Other temperatures are unchecked, and many such glasses soften or crystallise below 600 K.", "at_300_k_w_per_m_k": 0.132, "along_x_y_and_z_at_300_k_w_per_m_k": [0.128, 0.145, 0.124], "by_temperature_w_per_m_k": {"100 K": 0.116, "150 K": 0.124, "200 K": 0.128, "250 K": 0.131, "300 K": 0.132, "400 K": 0.134, "500 K": 0.135, "600 K": 0.135}}, "dielectric_response": {"method": "Perturbation theory in r²SCAN+rVV10 by our DFT code, on one shifted k-point, with the ions' part from the harmonic modes at Γ. One soft mode can dominate that part in a cell.", "known_error": "These weren't checked against measurements, and defect levels in a quenched cell's gap can inflate them. In 99 chalcogenide cells the electronic constant was a median 6% above that of a method in VASP, and the static one 9%. In this cell, the program warned that the k-points may be too few for this response.", "electronic_dielectric_constant": 7.79, "static_dielectric_constant": 17.6, "mean_born_charges_e": {"Ge": 2.57, "S": -1.73, "Sb": 2.43, "Te": -0.55}}, "run_times": ["r²SCAN+rVV10 relaxation, perturbation theory with a field and Allen–Feldman sums in our DFT code (98 atoms): 908 s on 16 vCPUs (AMD EPYC)."]}